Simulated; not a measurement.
{"formula": "LaSc2Pd3", "space_group": "P4/mmm", "property": "Bader charges", "method": {"name": "r²SCAN, with Bader's analysis of the density", "program": "our DFT code", "known_error": "In our tests on over 100 crystals, our DFT code's and VASP's mean charges of an element differed by 0.01 e in the median, and by about 0.3 e at most, in perchlorates, where our DFT code's match a calculation with all the electrons."}, "notes": ["Sites are numbered by element in the order of the structure's list, and are given only where an element's atoms differ by 0.05 e or more.", "A Bader charge is not an oxidation state: in a salt it's usually smaller, and in an alloy it also counts how the atoms share the space.", "Our own script averages the atoms' charges, and gives any maximum of the density on a bond between two like atoms of a non-metal or metalloid to those atoms.", "Electrons between the atoms, as in an electride, count as an atom's unless the density has a maximum there."], "structure": {"cell": {"a": 3.353, "c": 10.592}, "sites": [["La", "1a", 0, 0, 0], ["Sc", "2g", 0, 0, 0.3455], ["Pd", "1d", 0.5, 0.5, 0.5], ["Pd", "2h", 0.5, 0.5, 0.2087]], "relaxed_in": "r²SCAN", "starting_structure": "a calculated one from the Alexandria database"}, "values": {"mean_charges_e": {"La": 1.22, "Sc": 1.6, "Pd": -1.47}, "charges_of_unlike_sites_e": {"Pd1": -1.52, "Pd2": -1.45}, "mean_basin_volumes_Å3": {"La": 22.4, "Sc": 10.9, "Pd": 25.0}}, "ground_state": {"method": "r²SCAN", "program": "our DFT code", "energy_above_hull_meV_per_atom": 40, "magnetic_order": "none"}, "run_times": {"this_property": ["Our DFT code, r²SCAN single point with Bader charges (6 atoms, 726 k-points): 14 s on 4 vCPUs (AMD EPYC)."]}}